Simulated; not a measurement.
{"formula": "TlAgZrCl6", "space_group": "P-31c", "property": "spin–orbit splittings at the band edges", "method": {"name": "r²SCAN with spin–orbit coupling", "program": "dft", "known_error": "In our tests on 11 semiconductors with no atom heavier than tellurium, r²SCAN's split-off energies were typically 5% under the measured ones (in Carrier and Wei, arXiv:cond-mat/0403409), while its gaps are usually too narrow, and its spin splittings have had only one test against measurement (Sakano et al., arXiv:1205.3005)."}, "notes": ["The bands, and so the gap, were made self-consistent with spin–orbit coupling, with no atom moved.", "The crystal has an inversion, which with time reversal keeps every level twofold, so no band's spins are split.", "Coordinates of k are in the reciprocal axes of the conventional cell.", "The remaining notes are on the crystal's structure and ground state.", "r²SCAN+rVV10 puts Cu's and Ag's filled d levels too high, so such a compound's gap is typically 1 to 2 eV too narrow, and can close."], "structure": {"cell": {"a": 6.896, "c": 12.786}, "sites": [["Tl", "2b", 0, 0, 0], ["Ag", "2c", "1/3", "2/3", 0.25], ["Zr", "2d", "2/3", "1/3", 0.25], ["Cl", "12i", 0.0281, 0.3909, 0.6364]], "relaxed_in": "r²SCAN+rVV10", "starting_structure": "a calculated one from the Alexandria database"}, "values": {"r²SCAN_gap_without_the_coupling_eV": 2.49, "r²SCAN_gap_with_the_coupling_eV": 2.45, "valence_top_at": "near k = (0.33, 0.33, 0.29)", "conduction_bottom_at": "M", "valence_spin_splitting_meV": 0, "valence_spin_splitting_coefficient_α_eV_Å": 0, "conduction_spin_splitting_meV": 0, "conduction_spin_splitting_coefficient_α_eV_Å": 0}, "ground_state": {"method": "r²SCAN+rVV10", "program": "dft", "energy_above_hull_meV_per_atom": 42, "magnetic_order": "none"}, "notes_on_the_results": {"notes": ["Without the coupling, neither edge is a threefold level that lies clear of the other bands, so no split-off energy is given."]}, "run_times": {"this_property": ["r²SCAN single point, 2 runs (18 atoms): 16 s (32 k-points) and 23 s (75 k-points) on 4 vCPUs (Intel Xeon).", "r²SCAN single point with band energies (18 atoms, 32 k-points, bands at 26 k-points): 8 s on 16 vCPUs (Intel Xeon).", "r²SCAN single point with band energies (18 atoms, 32 k-points, bands at 14 k-points): 24 s on 4 vCPUs (Intel Xeon).", "r²SCAN+SOC single point with band energies (18 atoms, 32 k-points, with a search for the band edges over many further k-points): 14 s on 16 vCPUs (Intel Xeon).", "Together these used 10 vCPU-minutes."]}}